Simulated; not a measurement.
{"formula": "Mg2CdZn2Se5", "space_group": "Imm2", "property": "orbital make-up of the electronic states", "method": {"name": "r²SCAN+rVV10, with Löwdin's projections of the states", "program": "our DFT code", "known_error": "In our tests on 61 crystals, our DFT code and VASP agreed within 0.05 eV on a centre and 1 point on a share nine times in ten, but another choice of orbitals often changes a share by 10 to 60% of itself, and typically moves a centre by 0.1 eV, or by 0.3 for an early metal's d and 0.7 for a metal's p."}, "notes": ["Our DFT code projects the states on free atoms' orbitals, made orthogonal by Löwdin's method, and our own script averages over energy, so counts and shares are approximate.", "A shell's centre is the mean energy of the middle 80% of its filled states, over all its element's atoms, and its marks are the means around their 10% and 90% points. Its count includes its share of the bonds, so a formally empty shell has one too.", "In our tests against measurement (in arXiv:1505.05245 and arXiv:2007.11150), r²SCAN put the d states of Zn and Cd 1.6 to 3.2 eV too high.", "Energies are from the valence-band top, and states are counted down to −17 eV. A shell may have gaps between its marks, so its centre is a mean and needn't be a level. Weight in a distant band can pull a mark far out, and the centre too.", "The shares of the highest filled and the lowest empty state are means over any states that are degenerate with them. Those within 0.3 eV can differ, since a flatter band nearby can outweigh that state.", "These states are calculated without spin–orbit coupling, which would split Se 4p.", "The remaining notes are on the crystal's structure and ground state.", "The gap in r²SCAN+rVV10 is typically 20 to 30% too narrow, by our tests."], "caution": "Some of these results are doubtful; see the notes after them.", "values": {"filled_shells": {"Cd 4d": {"electrons_per_atom": 10.0, "centre_eV": -7.82, "lower_mark_eV": -8.0, "upper_mark_eV": -7.6}, "Zn 3d": {"electrons_per_atom": 10.0, "centre_eV": -6.21, "lower_mark_eV": -6.4, "upper_mark_eV": -5.9}, "Se 4p": {"electrons_per_atom": 5.3, "centre_eV": -2.11, "lower_mark_eV": -4.4, "upper_mark_eV": -0.8}}, "shares_within_0.3_eV_of_the_valence_band_top_percent": {"Se 4p": 92, "Zn 3d": 3, "Cd 4d": 2, "the rest": 3}, "shares_within_0.3_eV_of_the_conduction_band_bottom_percent": {"Se 4p": 9, "the rest": 91}, "shares_of_the_highest_filled_state_percent": {"Se 4p": 92, "Zn 3d": 3, "Cd 4d": 3, "the rest": 2}, "shares_of_the_lowest_empty_state_percent": {"Se 4p": 3, "the rest": 97}}, "structure": {"cell": {"a": 4.117, "b": 20.597, "c": 5.889}, "sites": [["Mg", "4d", 0, 0.2003, 0], ["Cd", "2a", 0, 0, 0.0048], ["Zn", "4d", 0, 0.4004, 0.0012], ["Se", "2b", 0, 0.5, 0.2264], ["Se", "4d", 0, 0.1029, 0.2706], ["Se", "4d", 0, 0.3035, 0.2442]], "relaxed_in": "r²SCAN+rVV10", "starting_structure": "a calculated one, made by putting other elements into a structure from the Materials Project or the Crystallography Open Database and relaxing it with the learned potential PET-OMat"}, "ground_state": {"method": "r²SCAN+rVV10", "program": "our DFT code", "energy_above_hull_meV_per_atom": 21, "magnetic_order": "none"}, "notes_on_the_results": {"notes": ["The rest of the states lies in shells that aren't named, such as most elements' outer s, or in no orbital, as between the atoms. At the conduction-band bottom it is so large that the named shells are a poor description. Most metals' empty p shells aren't projected on, so their neighbours' counts and shares take in part of that weight."]}, "run_times": {"this_property": ["Our DFT code, r²SCAN+rVV10 single point with density of states (10 atoms, 6×6×6 k-mesh, 14×14×14 k-mesh for the density of states): 2.0 min on 16 vCPUs (AMD EPYC)."]}}